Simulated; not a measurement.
{"material": "amorphous In₉₀Zn₁₀ oxide", "family": "amorphous oxide semiconductors", "design": {"base": "In", "second": "Zn", "second_percent": 10, "third": null, "third_percent": 0, "fourth": null, "fourth_percent": 0}, "nominal_atomic_percent": {"In": 36.73, "O": 59.18, "Zn": 4.08}, "method": "The learned potential PET-MAD-S 1.6 cooled 6 melts of about 98 atoms (starting temperature 3000 to 3600 K) at 71 to 600 K/ps, with its pressure corrected to DFT's, to 45% of their starting temperature, and then to 300 K in a few ps. r²SCAN+rVV10 then relaxed each glass's atoms and volume at 0 K. Springs kept the hot anions from pairing. So fast a quench leaves more disorder than a real glass has, and the composition may really crystallise or unmix. VASP then calculated the cells in r²SCAN+rVV10 at one k-point, without spin. A cell counts as relaxed if no force is over 0.15 eV/Å. A learned potential proposes how the ions follow a strain or a field, and directions in which it slides are pinned. That can leave one cell's modulus a fifth too high. The moduli are Voigt's averages, an upper bound. Neighbours are counted within 1.32 times the cation's usual distance to its three nearest anions, and their means are over the cations. The mean bond length averages each kind of bond's median. The formation energy is from the elements' crystals and molecules, whose runs had their own cutoff and k-meshes, with no correction. The electrons' responses are plain r²SCAN's. ε∞ is from our DFT code, by perturbation theory on a 3×3×3 mesh, with the cells as VASP had relaxed them. The ions' part of κ is VASP's, with Born charges from a finite field at one k-point. The spectrum is VASP's, of independent electrons on a 3×3×3 mesh, with the empty bands raised by HSE06's shift. Tauc's line is fitted where α is 30,000 to 200,000 per cm, and no gap is given where it ends well below the cells' lowest transitions. The index is at 633 nm, from our DFT code's ε∞, with that spectrum's dispersion.", "check_against_measurements": {"summary": "Against measurements on dense films and bulk glasses of oxides and oxynitrides, this method's mean error, and its root-mean-square error in a change, were: density 1% low and 5% (45 cases); Young's modulus 18% low and 21% (29 cases); index 1% high and 3% (34 cases); dielectric constant κ 3% low and 37% (76 cases); Tauc gap 13% low and 23% (31 cases, and 1 with no value). Over amorphous materials of all sorts, they were 1% high and 2% for 50 bond lengths, and 1% high and 13% for 53 coordination numbers. No formation energy or thermal conductivity was compared. Those cases had ε∞ from VASP's finite field at one k-point, so the index and κ with our DFT code's ε∞ haven't been compared with measurements.", "properties": {"density": {"bar": "met", "least_change_taken_as_resolved": "12%"}, "Young's modulus": {"bar": "missed, with an error in a change of 21% (23% among films), against a bar of 11% and 64% for predicting no change", "least_change_taken_as_resolved": "26%"}, "refractive index": {"bar": "missed, with an error in a change of 4.1% among films, against a bar of 3.5% and 19% for predicting no change", "least_change_taken_as_resolved": "7%"}, "dielectric constant κ": {"bar": "missed, with an error in a change of 37% (45% among films), against a bar of 15% and 90% for predicting no change", "least_change_taken_as_resolved": "57%"}, "mean bond length": {"bar": "missed, with an error in a change of 2.7% among films, against a bar of 2% and 22% for predicting no change", "least_change_taken_as_resolved": "4%"}, "mean coordination number": {"bar": "missed, with an error in a change of 13% (15% among films), against a bar of 10% and 69% for predicting no change", "least_change_taken_as_resolved": "17%"}}}, "density_g_per_cm3": {"mean": 6.667, "standard_error": 0.061, "cells": 6}, "youngs_modulus_gpa": {"mean": 93.344, "standard_error": 3.243, "cells": 6}, "refractive_index": {"mean": 2.19, "standard_error": 0.01, "cells": 4}, "static_dielectric_constant": {"mean": 15.79, "standard_error": 0.682, "cells": 4}, "mean_coordination": {"mean": 5.45, "standard_error": 0.039, "cells": 6}, "mean_bond_length_angstrom": {"mean": 2.144, "standard_error": 0.005, "cells": 6}, "formation_energy_ev_per_atom": {"mean": -1.744, "standard_error": 0.008, "cells": 6}, "reuss_lower_bound_on_youngs_modulus_gpa": 71.265, "neighbours": {"In": {"O": {"number": 5.551, "median_distance_angstrom": 2.157}}, "O": {"In": {"number": 3.445, "median_distance_angstrom": 2.157}, "Zn": {"number": 0.313, "median_distance_angstrom": 2.007}}, "Zn": {"O": {"number": 4.542, "median_distance_angstrom": 2.007}}}, "notes_on_the_results": {"remarks": ["1 of the 6 melts showed Bragg peaks at first, and ended amorphous only when cooled again, faster.", "HSE06's highest filled and lowest empty levels at Γ, which may be a defect's, lie 2.22, 1.87, 2.13, 1.82 eV apart in the cells. It puts the six levels on each side of the gap 1.09 eV further apart, on average, than r²SCAN does.", "No Tauc gap is given, since the fitted line ends below the cells' lowest transitions.", "The cells' own indices are 2.196, 2.188, 2.163, 2.213, and those cells' mean density is 6.632 g/cm³.", "These cells' mean spectrum absorbs at the index's wavelength (α is about 1,000 cm⁻¹), so that figure is the real part."]}, "run_times": ["melt and quench on the learned potential PET-MAD-S 1.6 (98 atoms): 2,167 s on 16 vCPUs (Intel Xeon).", "r²SCAN response to a field in our DFT code, 4 runs (98 atoms): 26 to 30 s each on one H100."]}